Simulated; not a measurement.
{"formula": "La4Al", "space_group": "C2/m", "property": "orbital make-up of the electronic states", "method": {"name": "r²SCAN, with Löwdin's projections of the states", "program": "our DFT code", "known_error": "In our tests on 61 crystals, our DFT code and VASP agreed within 0.05 eV on a centre and 1 point on a share nine times in ten, but another choice of orbitals often changes a share by 10 to 60% of itself, and typically moves a centre by 0.1 eV, or by 0.3 for an early metal's d and 0.7 for a metal's p."}, "notes": ["Our DFT code projects the states on free atoms' orbitals, made orthogonal by Löwdin's method, and our own script averages over energy, so counts and shares are approximate.", "The remaining notes are on the crystal's structure and ground state.", "r²SCAN can give a metal moments that are too large, or that the real one lacks, and can choose the wrong order."], "values": {"filled_shells": null, "shares_at_the_fermi_level_percent": null}, "structure": {"cell": {"a": 12.183, "b": 5.422, "c": 10.557, "beta": 109.11}, "sites": [["La", "4i", 0.019, 0, 0.3387], ["La", "4i", 0.1246, 0, 0.0072], ["La", "4i", 0.3279, 0, 0.8006], ["La", "4i", 0.3371, 0, 0.4474], ["Al", "4i", 0.397, 0, 0.1647]], "relaxed_in": "r²SCAN", "starting_structure": "a calculated one from the Alexandria database"}, "ground_state": {"method": "r²SCAN", "program": "our DFT code", "energy_above_hull_meV_per_atom": 46, "magnetic_order": "ferromagnetic"}, "notes_on_the_results": {"notes": ["A run for this analysis departs from the ground state's: a moment differs by 0.35 μB. So one of the two isn't converged, or they are in different states. For that reason its figures, which follow, don't count as the crystal's values. Filled states per atom, of the shells that this analysis covers, with their centre, and in brackets their mean energies around the 10% and the 90% mark: La 5d, 2.3 electrons at −1.06 eV (−2.82 to −0.20); La 4f, 0.1 electrons at −0.68 eV (−1.82 to −0.10); Al 3p, 2.0 electrons at −1.38 eV (−2.10 to −0.41). Energies are from the Fermi level, and states are counted down to −12 eV, or −17 for La 5d and Al 3p. A shell may have gaps between its marks, and a little weight in a distant band can pull either one far out. The d shell of La is wide enough to take in part of its neighbours' states, so its count can be too high. The f shell of La is empty in the free atom, so what is counted in it is mixed in from other states, and depends much on the projection.", "A run for this analysis departs from the ground state's: a moment differs by 0.35 μB. So one of the two isn't converged, or they are in different states. For that reason its figures, which follow, don't count as the crystal's values. States at the Fermi level, per eV and per atom of each element: La 5d 0.790, La 4f 0.095 and Al 3p 0.334. So the states there are 74% La 5d, 9% La 4f, 8% Al 3p and 9% in other orbitals. The d shell of La is wide enough to take in part of its neighbours' states, so its share can be too high. The f shell of La is empty in the free atom, so its share depends much on the projection. All the states, of both spins, per eV and atom: 0.856 at the Fermi level. Below it they average 1.196 over 0.3 eV and 1.233 over 1.5 eV, and above it 1.104 and 1.462. Within 1.5 eV of the Fermi level, and averaged over about 0.1 eV, that density is highest (2.42) at the upper end of that range. It is lowest (0.86) at the Fermi level."]}, "run_times": {"this_property": ["Our DFT code, r²SCAN single point with density of states, 4 runs (10 atoms, 1,372-point k-mesh for the density of states, spin-polarised): from 2.4 min (196 k-points) to 4.4 min (726 k-points) on 16 vCPUs (AMD EPYC), summing to 13 min."]}}